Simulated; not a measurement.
{"formula": "ZnAlPS", "space_group": "R3m", "property": "pair of antisites", "of": {"defect": "Al and Zn on each other's sites", "charge": 0}, "method": {"name": "r²SCAN supercell, relaxed in a fixed cell", "program": "dft", "known_error": "It wasn't checked against measurement; in seven tests a larger cell changed it by up to 0.34 eV, and may change it by more where the two atoms aren't neighbours or leave their sites."}, "notes": ["Two nearby atoms of unlike elements, from among Al and Zn, were exchanged in a supercell of 64 atoms that repeats every 10.9 Å, and all atoms were relaxed in the fixed cell.", "Only the neutral defect was calculated, though in a crystal with a gap a charged one may cost less.", "The remaining notes are on the crystal's structure and ground state.", "The gap in r²SCAN is typically 20 to 30% too narrow, by our tests."], "values": {"energy_to_exchange_two_nearby_atoms_eV": 0.54}, "structure": {"cell": {"a": 3.847, "c": 18.768}, "sites": [["Zn", "3a", 0, 0, 0], ["Al", "3a", 0, 0, 0.4977], ["P", "3a", 0, 0, 0.1243], ["S", "3a", 0, 0, 0.6207]], "relaxed_in": "r²SCAN", "starting_structure": "a calculated one, made by putting other elements into a structure from the Materials Project or the Crystallography Open Database and relaxing it with the learned potential PET-OMat"}, "ground_state": {"method": "r²SCAN", "program": "dft", "energy_above_hull_meV_per_atom": 0, "magnetic_order": "none"}, "notes_on_the_results": {"notes": ["The cheapest pair is Al–Zn (3.87 Å), whose exchange takes 0.54 eV.", "The mean distance to the atoms that were nearest to each site goes from 2.34 to 2.36 Å with Zn on Al's site (3 P and 1 S) and from 2.37 to 2.32 Å with Al on Zn's site (1 P and 3 S).", "The crystal's gap in r²SCAN is 2.56 eV, and the swap leaves no level deep in it, and no free electrons or holes.", "A learned potential (PET-OMat) gave DFT its first guesses, and found no other low minimum by pushing the atoms around this pair, leaving aside any in which it goes back. Also relaxed: Al–Zn (3.80 Å), 0.04 eV higher."]}, "run_times": {"this_property": ["The learned potential PET-OMat, relaxations of a supercell with an antisite pair (64 atoms, 2 defect positions): 28 s on 16 vCPUs (AMD EPYC).", "r²SCAN relaxation in a fixed cell, 3 runs (64 atoms, 4 k-points, 4 steps): 16 to 20 s each on 16 vCPUs (AMD EPYC), summing to 52 s.", "r²SCAN single point, 6 runs (64 atoms): from 19 s (4 k-points, spin-polarised) to 50 s (3×3×3 k-mesh) on 16 vCPUs (AMD EPYC), summing to 3.1 min.", "r²SCAN single point, 2 runs (4 atoms): 6 s (64 k-points) and 8 s (432 k-points) on 4 vCPUs (AMD EPYC).", "Together these used 71 vCPU-minutes.", "Its runs, timed or not, include those on the perfect crystal."]}}